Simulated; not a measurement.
{"formula": "Ca2CoIrO6", "space_group": "P2_1/c", "property": "effective masses", "method": {"name": "r²SCAN+U without spin–orbit coupling or phonons, as the bare bands' conductivity masses, averaged over each edge's carriers at 300 K", "program": "The DFT code and BoltzTraP2 26.3.1"}, "notes": ["A carrier's mass is the harmonic mean over directions.", "The distance to the next band is the least at one k-point, among the states within 0.1 eV of the edge.", "Spin–orbit coupling on its heavy atoms can change the masses markedly.", "The moments are held in their order, which a real crystal may have lost at 300 K. Another order, even of nearly the same energy, can halve or double a heavy mass.", "These masses can depend strongly on the U, and with the same U two codes differed by a quarter in one of our tests. Real carriers in such a crystal may hop as small polarons, which are left out.", "The remaining notes are on the crystal's structure and ground state.", "With spin–orbit coupling a gap in r²SCAN+U is usually too narrow, so it needn't be nearer the real one than the gap without.", "The magnetic orders were compared without spin–orbit coupling, which is strong on Ir, and can change which is lowest.", "r²SCAN+U can choose the wrong magnetic order, or give one to a crystal that really has none."], "caution": "Some of these results are doubtful; see the notes after them.", "structure": {"cell": {"a": 5.358, "b": 5.574, "c": 9.347, "beta": 124.7}, "sites": [["Ca", "4e", 0.2328, 0.0605, 0.7482], ["Co", "2a", 0, 0, 0], ["Ir", "2d", 0.5, 0, 0.5], ["O", "4e", 0.1616, 0.1919, 0.4542], ["O", "4e", 0.2612, 0.7111, 0.4482], ["O", "4e", 0.3517, 0.0298, 0.2575]], "relaxed_in": "r²SCAN+U (U = 2.3 eV on Co)", "starting_structure": "a calculated one from the Materials Project"}, "values": {"electron_mass_mₑ": 10, "electron_masses_by_direction_mₑ": {"at 17° from c": 6.7, "along b": 12, "at 17° from the normal to the bc plane": 15}, "electron_density_of_states_mass_mₑ": 7.5, "effective_density_of_conduction_states_at_300_K_per_cm3": 5.2e+20, "distance_to_the_next_conduction_band_of_its_spin_eV": 0.0, "hole_mass_mₑ": 7.0, "hole_masses_by_direction_mₑ": {"along b": 4.3, "at 15° from c": 8.5, "at 15° from the normal to the bc plane": 12}, "hole_density_of_states_mass_mₑ": 8.9, "effective_density_of_valence_states_at_300_K_per_cm3": 6.7e+20, "distance_to_the_next_valence_band_of_its_spin_eV": 0.0}, "ground_state": {"method": "r²SCAN+U", "program": "dft", "energy_above_hull_meV_per_atom": 7, "magnetic_order": "antiferromagnetic"}, "notes_on_the_results": {"notes": ["The gap of these bands, 0.76 eV, is well under HSE06's, 1.49, but HSE06 can overstate the gaps of such compounds, so either may be the nearer.", "The magnetic cell is twice as large as the crystal's primitive cell. That folds the bands, so the next band can be the same one, brought from another wavevector.", "The remaining notes are on the crystal's structure and ground state.", "In its magnetic order, a distortion shifts atoms by up to 0.02 Å, which is averaged out in the structure that is given.", "The ground state's band edges weren't searched for again with spin–orbit coupling, so its gap with that may be too wide.", "The crystal has moments on Ir, which has no U, and in our tests on such compounds the gap in r²SCAN+U was typically a third of HSE06's."], "on_the_method": {"known_error": "We have no test on magnets or on bands as narrow as its electrons' and holes', whose masses depend strongly on the functional and the U, and whose real carriers often hop as small polarons."}}, "run_times": {"this_property": ["r²SCAN+U single point with band energies, 7 runs (40 atoms, 96 k-points, spin-polarised): from 2.6 min (bands at 44 k-points) to 9.4 min (bands at 289 k-points) on 16 vCPUs (AMD EPYC), summing to 35 min.", "BoltzTraP2, band interpolation and Boltzmann transport (40 atoms, 32 bands, 342 irreducible k-points): 12 s on 4 vCPUs (AMD EPYC).", "Together these used 9.3 vCPU-hours."]}}